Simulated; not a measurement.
{"formula": "Li2Mg3NpS6", "space_group": "C2/m", "property": "relaxed structure and formation energy", "method": {"name": "r²SCAN", "program": "dft", "known_error": "On compounds of Pa to Cm in our tests, with or without rVV10, it missed over 50 measured formation enthalpies by 0.07 to 0.08 eV per atom and 147 volumes by 2.2% on average."}, "notes": ["A learned potential took the relaxation's first steps, and DFT finished it. No distortion of lower symmetry was looked for, except any that an order of spins or orbitals brings, so the crystal may be unstable against one.", "The values with spin–orbit coupling rest on a further run, with no atom moved and the spins started along c. All the others leave it out. With Pa to Cm we haven't tested the coupling's effect on the formation energy against measurement, and it can differ much between functionals and between programs.", "The hull is built from a list of measured and predicted phases of these elements, in the same method. Most of those were relaxed by a learned potential and then loosely by DFT, which in a few left the potential's cell as it was.", "In our tests the cohesive energies of Th to Cm missed by up to 1 eV per atom.", "A label such as Mg1 counts that element's sites, in the structure's order.", "The formation energy is relative to bcc Li, hcp Mg, α-Np and orthorhombic S₈.", "Our list of phases has no other structure of this formula, so none was compared.", "A partly filled 5f shell has several states in r²SCAN, and a calculation can end in one that is up to 0.1 eV per atom above the lowest, with another gap and another ranking of the magnetic orders.", "The moments on neptunium are the spins alone, without the orbital moment, which opposes the spin and is usually as large or larger. The real moments on neptunium, and their order, may be quite different, or they may vanish.", "Neptunium has no stable isotope, so this crystal is radioactive.", "With spin–orbit coupling a gap in r²SCAN is usually too narrow, so it needn't be nearer the real one than the gap without.", "r²SCAN can choose the wrong magnetic order, or give one to a crystal that really has none."], "values": {"formation_energy_eV_per_atom": -1.704, "energy_above_hull_meV_per_atom": 0, "cohesive_energy_eV_per_atom": 4.24, "band_gap_eV": 1.54, "gap_is_direct": false, "least_direct_gap_eV": 1.57, "density_g_per_cm3": 3.84, "volume_Å3_per_atom": 18.59, "magnetic_order": "antiferromagnetic", "kind_of_order_is_decided_in_this_method": true, "net_moment_μB_per_formula_unit": 0.0, "formation_energy_with_spin_orbit_eV_per_atom": -1.702, "band_gap_with_spin_orbit_eV": 1.42, "dimensions_of_bonding": 3, "is_polar": false, "nearest_neighbours_Å": {"Mg–S": 2.61, "Li–S": 2.67, "Np–S": 2.67}, "neighbours": {"Li": "6 S (2 at 2.67, 2 at 2.69 and 2 at 2.70 Å) [LiS₆ octahedron]", "Mg1": "6 S (4 at 2.61 and 2 at 2.63 Å) [MgS₆ octahedron]", "Mg2": "6 S (2 at 2.61 and 4 at 2.62 Å) [MgS₆ octahedron]", "Np": "6 S (2 at 2.67 and 4 at 2.68 Å) [NpS₆ octahedron]", "S1": "3 Mg (2 at 2.62 and 1 at 2.63 Å), 2 Li at 2.67 Å and 1 Np at 2.67 Å", "S2": "3 Mg (2 at 2.61 and 1 at 2.62 Å), 1 Np at 2.68 Å and 2 Li at 2.69 and 2.70 Å"}, "shortest_distances_of_other_pairs_Å": {"Li–Li": 3.72, "Mg–Mg": 3.72, "Li–Np": 3.74, "Li–Mg": 3.75, "Mg–Np": 3.75}, "lowest_mixture_of_other_formulas": [{"formula": "MgS", "space_group": "Fm-3m", "share_of_atoms": 0.5, "formation_energy_eV_per_atom": -1.677, "structure_is_from": "the Materials Project"}, {"formula": "Li2NpS3", "space_group": "Cmmm", "share_of_atoms": 0.5, "formation_energy_eV_per_atom": -1.715, "structure_is_from": "our own calculations"}], "energy_above_that_mixture_meV_per_atom": -8}, "structure": {"cell": {"a": 6.48, "b": 11.216, "c": 6.511, "beta": 109.46}, "sites": [["Li", "4g", 0, 0.166, 0], ["Mg", "2c", 0, 0, 0.5], ["Mg", "4h", 0, 0.3339, 0.5], ["Np", "2b", 0, 0.5, 0], ["S", "4i", 0.2525, 0, 0.2564], ["S", "8j", 0.2472, 0.1664, 0.7384]], "relaxed_in": "r²SCAN", "before_relaxation": {"source": "a calculated one from the Alexandria database", "space_group": "C2/m", "cell": {"a": 6.496, "b": 11.242, "c": 6.519, "beta": 109.47}, "sites": [["Li", "4g", 0, 0.1663, 0], ["Mg", "2c", 0, 0, 0.5], ["Mg", "4h", 0, 0.3343, 0.5], ["Np", "2b", 0, 0.5, 0], ["S", "4i", 0.2519, 0, 0.255], ["S", "8j", 0.2476, 0.1664, 0.7395]]}}, "notes_on_the_results": {"notes": ["Through its 6 S, Li shares edges with 3 Li, 6 Mg and 3 Np, and corners with 6 Mg. Through its 6 S, each Mg shares edges with 4 Li, 6 Mg and 2 Np, and corners with 4 Li and 2 Np. Through its 6 S, Np shares edges with 6 Li and 6 Mg, and corners with 6 Mg.", "Its gap is called direct or indirect in the zone of the magnetic cell, which is twice as large as the crystal's primitive cell and folds its bands. r²SCAN puts the filled 5f levels of neptunium too high and the empty ones too low, so the real gap may be much wider than r²SCAN's."]}, "run_times": {"relaxation_and_ground_state": ["The learned potential PET-OMat, first guess at the structure, which DFT may not use (12 atoms): 13 s on 4 vCPUs (AMD EPYC).", "r²SCAN single point, 11 runs: from 13 s (12 atoms, 3×3×3 k-mesh, light settings) to 74 s (24 atoms, 16 k-points, spin-polarised, light settings) on 4 vCPUs (Intel Xeon), summing to 6.9 min.", "r²SCAN single point, 4 runs (spin-polarised): from 29 s (12 atoms, 192 k-points) to 2.3 min (24 atoms, 108 k-points) on 16 vCPUs, summing to 6.0 min.", "r²SCAN relaxation, 2 runs (spin-polarised): 60 s (12 atoms, 36 k-points, 6 steps) and 82 s (24 atoms, 24 k-points, 4 steps) on 16 vCPUs (Intel Xeon).", "r²SCAN single point with band energies, 4 runs (24 atoms, spin-polarised): from 66 s (18 k-points, bands at 11 k-points) to 4.2 min (108 k-points, bands at 15 k-points) on 16 vCPUs (Intel Xeon), summing to 13 min.", "r²SCAN+SOC single point with band energies, 2 runs (24 atoms, 18 k-points): 5.2 min (bands at 11 k-points) and 22 min (with a search for the band edges over many further k-points) on 16 vCPUs (Intel Xeon).", "Together these used 13 vCPU-hours."]}}